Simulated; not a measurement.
{"formula": "C14H12F2N2O3", "space_group": "P-1", "property": "refractive index and optical absorption", "method": {"name": "r²SCAN+rVV10 by independent particles, moved to HSE06's gap, without excitons, local fields, phonons or spin–orbit coupling", "program": "dft", "known_error": "In our tests on three crystals of molecules or rare-gas atoms the refractive index was 6 to 9% too high, partly because their relaxed cells are denser than the measured ones."}, "notes": ["Local fields, which are strong in a molecule or a molecular ion, would lower the index most along its bonds, and can halve the birefringence, though they hardly changed a carbonate's.", "The onsets rest on HSE06's gap, which is too narrow in such crystals, and leave out excitons, which lower a real edge and so take back much of that error, or reverse it. In our two tests, that gap lay 0.3 and 0.4 eV above the measured edge of absorption.", "Coordinates of k are in the reciprocal axes of the conventional cell.", "The remaining notes are on the crystal's structure and ground state.", "In a crystal of molecules, the gap in r²SCAN+rVV10 was typically 35 to 45% narrower than by G₀W₀ in our tests."], "values": {"refractive_index_at_long_wavelengths": 1.73, "electronic_permittivity": 3.01, "refractive_index_at_589_nm": 1.78, "refractive_index_at_589_nm_by_polarisation": {"at 51° from b": 1.63, "at 51° from a": 1.77, "at 41° from c": 1.93}, "birefringence_at_long_wavelengths": 0.263, "birefringence_at_589_nm": 0.301, "abbe_number": 21, "onset_of_direct_absorption_at_1_per_μm_eV": 4.16, "onset_above_band_gap_eV": 0.02, "onset_of_direct_absorption_at_10_per_μm_eV": 4.16, "direct_absorption_at_589_nm_per_μm": 0, "efficiency_of_an_ideal_solar_cell_0.5_μm_thick_by_direct_absorption_percent": 0.0}, "structure": {"cell": {"a": 6.542, "b": 9.35, "c": 11.635, "alpha": 66.03, "beta": 84.68, "gamma": 76.06}, "sites": [["C", "2i", 0.0143, 0.1773, 0.1053], ["C", "2i", 0.0548, 0.0846, 0.8032], ["C", "2i", 0.0738, 0.0186, 0.187], ["C", "2i", 0.1674, 0.7633, 0.9673], ["C", "2i", 0.2393, 0.0268, 0.8738], ["C", "2i", 0.2685, 0.2928, 0.4623], ["C", "2i", 0.2843, 0.4506, 0.7978], ["C", "2i", 0.2959, 0.8664, 0.9558], ["C", "2i", 0.3247, 0.2313, 0.3719], ["C", "2i", 0.3127, 0.8147, 0.5729], ["C", "2i", 0.3722, 0.7509, 0.4826], ["C", "2i", 0.4145, 0.3044, 0.5365], ["C", "2i", 0.4392, 0.3867, 0.7112], ["C", "2i", 0.4622, 0.8238, 0.6457], ["H", "2i", 0.0057, 0.2105, 0.7429], ["H", "2i", 0.0955, 0.5619, 0.1131], ["H", "2i", 0.2198, 0.9763, 0.2396], ["H", "2i", 0.1465, 0.8566, 0.5869], ["H", "2i", 0.177, 0.4115, 0.6253], ["H", "2i", 0.2026, 0.229, 0.3162], ["H", "2i", 0.2539, 0.5286, 0.9947], ["H", "2i", 0.2562, 0.7401, 0.4283], ["H", "2i", 0.3553, 0.5713, 0.1017], ["H", "2i", 0.3398, 0.1071, 0.8659], ["H", "2i", 0.4388, 0.8194, 1.0117], ["H", "2i", 0.4136, 0.873, 0.7162], ["O", "2i", 0.0924, 0.4698, 0.7804], ["O", "2i", 0.3697, 0.4712, 0.8803], ["O", "2i", 0.3699, 0.6493, 0.2723], ["N", "2i", 0.2191, 0.5956, 0.0507], ["N", "2i", 0.3353, 0.3707, 0.6235], ["F", "2i", 0.0622, 0.3454, 0.4827], ["F", "2i", 0.1383, 0.2793, 0.0924]], "relaxed_in": "r²SCAN+rVV10", "starting_structure": "a measured one from the Crystallography Open Database"}, "ground_state": {"method": "r²SCAN+rVV10", "program": "dft", "energy_above_hull_meV_per_atom": 252, "magnetic_order": "none"}, "notes_on_the_results": {"notes": ["Every transition is moved up by 0.84 eV, which makes the least direct gap 4.16 eV, as in HSE06. That is also its band gap, to within 0.02 eV.", "The transition across r²SCAN+rVV10's least direct gap, at the zone-boundary point k = (0, 0.5, 0.5), is allowed: its Kane energy 2|p|²/m is 1.03 eV, as a mean over polarisations.", "Some polarisation reaches 1 per μm at 4.16 eV, and each has done so by 4.76 eV. But they don't all reach it at once until 4.95 eV.", "Up to 11 eV, the mean ε₂, smoothed by 0.1 eV, has 6 peaks, of which the lowest in energy and the most prominent are 3.1 at 4.3 eV, 6.1 at 6.1 eV, 0.85 at 7.9 eV and 0.89 at 8.8 eV.", "The remaining notes are on the crystal's structure and ground state.", "Its volume ends 8% smaller than in the measured structure from which it began. The calculation leaves out thermal and zero-point expansion."]}, "run_times": {"this_property": ["HSE06 single point with band energies (66 atoms, 12 k-points, bands at 7 k-points): 38 s on 32 vCPUs (Intel Xeon).", "r²SCAN+rVV10 single point with independent-particle optics (66 atoms, 36 k-points, 18-point k-mesh for the optics, 266 bands, k·p interpolation between the k-points): 57 s on 16 vCPUs (Intel Xeon).", "r²SCAN+rVV10 single point with independent-particle optics (66 atoms, 36 k-points, 1 k-point for the optics, 92 empty bands): 50 s on 16 vCPUs (Intel Xeon).", "Together these used 49 vCPU-minutes."]}}